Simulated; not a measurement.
{"formula": "HfAuZn3", "space_group": "Pnma", "property": "relaxed structure and formation energy", "method": {"name": "r²SCAN", "program": "our DFT code", "known_error": "On alloys and other crystals with few anions or none in our tests, it missed measured formation enthalpies by 0.05 eV per atom and volumes by 1.5% on average. Its competing phases and elements may have used any of our builds. Put on one zero, their energies agreed within 0.13 meV per atom in nine of ten, but about one magnetic run in fifty ended in another state."}, "notes": ["A learned potential took the relaxation's first steps, and DFT finished it. No distortion of lower symmetry was looked for, except any that an order of spins or orbitals brings, so the crystal may be unstable against one.", "The values with spin–orbit coupling rest on a further run, with no atom moved. All the others leave it out. In our tests on six compounds, our DFT code and VASP differed by 0.01 eV per atom on average in the coupling's effect on the formation energy.", "The hull is built from a list of measured and predicted phases of these elements, in the same method. Most of those were relaxed by a learned potential and then loosely by DFT, which in a few left the potential's cell as it was.", "In our tests the cohesive energies of 22 transition metals missed by 0.4 eV per atom on average, and a compound carries its elements' errors in proportion.", "The states at the Fermi level are averaged over about 0.1 eV.", "A label such as Zn1 counts that element's sites, in the structure's order.", "The formation energy is relative to hcp Hf, fcc Au and hcp Zn.", "Our list of phases has no other structure of this formula, so none was compared."], "values": {"formation_energy_eV_per_atom": -0.229, "energy_above_hull_meV_per_atom": 80, "cohesive_energy_eV_per_atom": 3.07, "band_gap_eV": 0.0, "states_at_fermi_level_per_eV_per_atom": 0.38, "unenhanced_sommerfeld_coefficient_mJ_per_K2_per_mol_of_atoms": 0.89, "density_g_per_cm3": 11.37, "volume_Å3_per_atom": 16.69, "magnetic_order": "none", "formation_energy_with_spin_orbit_eV_per_atom": -0.239, "band_gap_with_spin_orbit_eV": 0.0, "states_at_fermi_level_with_spin_orbit_per_eV_per_atom": 0.38, "dimensions_of_bonding": 3, "is_polar": false, "nearest_neighbours_Å": {"Au–Zn": 2.59, "Zn–Zn": 2.64, "Hf–Zn": 2.86}, "neighbours": {"Hf": "7 Zn at 2.86 to 3.04 Å, 2 Au at 2.93 Å and 4 Hf (2 at 3.04 and 2 at 3.14 Å)", "Au": "7 Zn at 2.59 to 2.72 Å, 2 Hf at 2.93 Å and 2 Au at 3.14 Å", "Zn1": "3 Au (1 at 2.64 and 2 at 2.67 Å), 7 Zn (3 at 2.64 to 2.73 and 4 at 3.14 to 3.19 Å) and 2 Hf at 2.97 Å", "Zn2": "7 Zn (3 at 2.64 to 2.68 and 4 at 3.03 to 3.14 Å), 2 Au at 2.72 Å and 3 Hf (2 at 2.86 and 1 at 3.04 Å)", "Zn3": "2 Au at 2.59 and 2.64 Å, 8 Zn at 2.68 to 3.14 Å and 2 Hf at 2.98 Å [cuboctahedron]"}, "lowest_mixture_of_other_formulas": [{"formula": "HfAuZn", "space_group": "P-62m", "share_of_atoms": 0.478, "formation_energy_eV_per_atom": -0.469, "structure_is_from": "OQMD"}, {"formula": "Hf5Zn39", "space_group": "C2/m", "share_of_atoms": 0.359, "formation_energy_eV_per_atom": -0.155, "structure_is_by_analogy": true}, {"formula": "AuZn3", "space_group": "Pm-3n", "share_of_atoms": 0.163, "formation_energy_eV_per_atom": -0.18, "structure_is_from": "the Materials Project"}], "energy_above_that_mixture_meV_per_atom": 80}, "structure": {"cell": {"a": 8.866, "b": 3.143, "c": 11.981}, "sites": [["Hf", "4c", 0.1444, 0.25, 0.02], ["Au", "4c", 0.1251, 0.25, 0.636], ["Zn", "4c", 0.1081, 0.25, 0.4162], ["Zn", "4c", 0.377, 0.25, 0.3208], ["Zn", "4c", 0.3879, 0.25, 0.7302]], "relaxed_in": "r²SCAN", "before_relaxation": {"source": "a calculated one from the Alexandria database", "space_group": "Pnma", "cell": {"a": 8.992, "b": 3.143, "c": 12.178}, "sites": [["Hf", "4c", 0.1432, 0.25, 0.0229], ["Au", "4c", 0.1261, 0.25, 0.637], ["Zn", "4c", 0.1092, 0.25, 0.4184], ["Zn", "4c", 0.3796, 0.25, 0.3244], ["Zn", "4c", 0.3859, 0.25, 0.7333]]}}, "notes_on_the_results": {"notes": ["No lower state came from starting with parallel or opposed spins."]}, "run_times": {"relaxation_and_ground_state": ["The learned potential PET-MAD, first guess at the structure, which DFT may not use (20 atoms): 14 s on 4 vCPUs (Intel Xeon).", "Our DFT code, r²SCAN single point, 3 runs (20 atoms): from 47 s (96 k-points, light settings) to 83 s (36 k-points, spin-polarised) on 4 vCPUs (Intel Xeon), summing to 3.0 min.", "Our DFT code, r²SCAN single point, 9 runs: from 20 s (20 atoms, 96 k-points, spin-polarised, light settings) to 70 s (40 atoms, 48 k-points, spin-polarised, light settings) on 16 vCPUs (Intel Xeon), summing to 5.4 min.", "Our DFT code, r²SCAN relaxation (20 atoms, 144 k-points, 5 steps): 28 s on 16 vCPUs (Intel Xeon).", "Our DFT code, r²SCAN single point with band energies (20 atoms, 162 k-points, bands at 147 k-points): 52 s on 16 vCPUs (Intel Xeon).", "Our DFT code, r²SCAN single point with density of states (20 atoms, 72 k-points, 576-point k-mesh for the density of states): 26 s on 16 vCPUs (Intel Xeon).", "Our DFT code, r²SCAN+SOC single point with density of states (20 atoms, 72 k-points, 576-point k-mesh for the density of states): 2.8 min on 16 vCPUs (Intel Xeon).", "Together these used 2.9 vCPU-hours."]}}